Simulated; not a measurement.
{"formula": "Ba4Zn3Bi8", "space_group": "P-4m2", "property": "Bader charges", "method": {"name": "r²SCAN+rVV10, with Bader's analysis of the density", "program": "our DFT code", "known_error": "In our tests on over 100 crystals, our DFT code's and VASP's mean charges of an element differed by 0.01 e in the median, and by about 0.3 e at most, in perchlorates, where our DFT code's match a calculation with all the electrons."}, "notes": ["Sites are numbered by element in the order of the structure's list, and are given only where an element's atoms differ by 0.05 e or more.", "A Bader charge is not an oxidation state: in a salt it's usually smaller, and in an alloy it also counts how the atoms share the space.", "Our own script averages the atoms' charges, and gives any maximum of the density on a bond between two like atoms of a non-metal or metalloid to those atoms.", "Electrons between the atoms, as in an electride, count as an atom's unless the density has a maximum there.", "The values leave out spin–orbit coupling."], "structure": {"cell": {"a": 4.636, "c": 23.23}, "sites": [["Ba", "2g", 0, 0.5, 0.1305], ["Ba", "2g", 0, 0.5, 0.6184], ["Zn", "1a", 0, 0, 0], ["Zn", "1b", 0.5, 0.5, 0], ["Zn", "1c", 0.5, 0.5, 0.5], ["Bi", "2e", 0, 0, 0.2546], ["Bi", "2f", 0.5, 0.5, 0.2548], ["Bi", "2g", 0, 0.5, 0.4387], ["Bi", "2g", 0, 0.5, 0.9293]], "relaxed_in": "r²SCAN+rVV10", "starting_structure": "a calculated one from the Alexandria database"}, "values": {"mean_charges_e": {"Ba": 1.24, "Zn": 0.15, "Bi": -0.68}, "charges_of_unlike_sites_e": {"Zn1": 0.2, "Zn2": 0.2, "Zn3": 0.04, "Bi1": -0.51, "Bi2": -0.52, "Bi3": -0.78, "Bi4": -0.9}, "mean_basin_volumes_Å3": {"Ba": 28.8, "Zn": 18.5, "Bi": 41.1}}, "ground_state": {"method": "r²SCAN+rVV10", "program": "our DFT code", "energy_above_hull_meV_per_atom": 65, "magnetic_order": "none"}, "run_times": {"this_property": ["Our DFT code, r²SCAN+rVV10 single point with Bader charges (15 atoms, 256 k-points): 17 s on 16 vCPUs (AMD EPYC)."]}}